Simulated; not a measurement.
{"formula": "Cd2GeSiP4", "space_group": "I-4", "property": "self-trapping of a carrier as a small polaron", "of": {"carrier": "hole"}, "method": {"name": "r²SCAN supercell at one k-point, searched from several distortions in PBEsol, with the carrier's self-interaction avoided by taking its energy from an orbital of the distorted, neutral cell and its forces from a run with a twentieth of it", "program": "VASP 6.6.1, with our DFT code for the permittivities", "known_error": "In 34 cases in oxides and halides, of which only three were free holes, it agreed with measurement on whether a carrier traps itself."}, "notes": ["Only a few of the crystal's bonds and sites were distorted, so a trap elsewhere isn't ruled out.", "The remaining notes are on the crystal's structure and ground state.", "The gap in r²SCAN is typically 20 to 30% too narrow, by our tests."], "caution": "Some of these results are doubtful; see the notes after them.", "structure": {"cell": {"a": 5.728, "c": 10.65}, "sites": [["Cd", "2a", 0, 0, 0], ["Cd", "2c", 0, 0.5, 0.25], ["Ge", "2b", 0, 0, 0.5], ["Si", "2d", 0, 0.5, 0.75], ["P", "8g", 0.2101, 0.2561, 0.628]], "relaxed_in": "r²SCAN", "starting_structure": "a calculated one from the Open Quantum Materials Database"}, "values": {"trapping_energy_eV": 0.0}, "ground_state": {"method": "r²SCAN", "program": "our DFT code", "energy_above_hull_meV_per_atom": 0, "magnetic_order": "none"}, "notes_on_the_results": {"notes": ["The supercell has 48 atoms, and its images lie 10.5 Å apart. In that cell, at one mean-value k-point, away from Γ, VASP relaxed one starting distortion with PBEsol, in which it never bound the hole, and then that one with r²SCAN. In r²SCAN, at that k-point, the undistorted cell's highest filled orbital is 74% on P and 22% on Cd, counting only what lies within spheres about the atoms.", "No self-trapped hole was found. From the likeliest starting structure it spread too far to count as localised in both functionals, even when the forces that it exerts on the atoms were artificially increased. So the trapping energy is given as 0. A large polaron, wider than the cell, isn't ruled out.", "A starting distortion around a single atom was calculated for P, and for no other element. The valence-band top is mixed with Cd's 4d levels, which r²SCAN puts too high. That favours a free hole, so a hole that would trap itself may have been missed."]}, "run_times": {"this_property": ["Our DFT code, r²SCAN single point (8 atoms, 4×4×4 k-mesh): 10 s on 4 vCPUs (AMD EPYC).", "Our DFT code, r²SCAN DFPT Γ-point phonons, permittivity and Born charges with their ground state (8 atoms, 5×5×5 k-mesh, further k-points of its own for the field's response): 30 s on 16 vCPUs (AMD EPYC).", "pydefect, finite-size charge corrections: 3 s on 4 vCPUs (Intel Xeon)."]}}